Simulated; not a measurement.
{"formula": "V5B6", "space_group": "Cmmm", "property": "phonon-limited electrical resistivity", "method": {"name": "Harmonic phonons and their coupling to the electrons by linear response in r²SCAN, without spin–orbit coupling, and then the Boltzmann equation, whose result our own script scales to the converged plasma energy", "program": "dft", "known_error": "In our tests it gave 0.35 to 1.6 times the measured resistivities of 37 compounds, and typically 0.85 times."}, "notes": ["The mesh of phonons stands for a supercell 12 Å wide. The electrons' smearing of 0.4 eV, with which the phonons were calculated, can hide a weak charge-density wave. For the sums over the Fermi surface, the phonons and their coupling were interpolated onto a much denser mesh.", "The resistivity that is given without an axis is the inverse of the conductivity's mean over directions, the mean free path is a mean too, and the plasma energy a root mean square.", "The mean free path isn't scaled to the converged plasma energy, and its convergence with the mesh for the Fermi surface wasn't checked. With an eighth of the points on the mesh for the Fermi surface, the resistivity comes out within 1%, and the wire's differs by under 1%. The full mesh's density of states is within 3% of the converged one. The phonons' own mesh wasn't refined. At q = (0, 1, 0), q = (0, 1, 0.5), q = (0.5, 0.5, 0) and q = (0.5, 0.5, 0.5) in the reciprocal axes of the cell that is given, where a distortion would double the primitive cell, the phonons are merely interpolated, so an instability there could be missed.", "In our tests on 20 superconductors, λ in r²SCAN was typically 1.5 times the value inferred from experiment."], "structure": {"cell": {"a": 2.965, "b": 21.134, "c": 3.03}, "sites": [["V", "2a", 0, 0, 0], ["V", "4i", 0, 0.3834, 0], ["V", "4j", 0, 0.1943, 0.5], ["B", "4i", 0, 0.274, 0], ["B", "4j", 0, 0.085, 0.5], ["B", "4j", 0, 0.4592, 0.5]], "relaxed_in": "r²SCAN", "starting_structure": "a calculated one from the Materials Project"}, "values": {"resistivity_300K_microohm_cm": 13, "resistivity_by_axis_300K_microohm_cm": {"a": 12, "b": 11, "c": 16}, "resistivity_rise_300K_percent_per_K": 0.49, "resistivity_77K_microohm_cm": 0.45, "resistivity_of_8nm_wire_along_best_of_three_axes_300K_microohm_cm": 21, "current_weighted_mean_free_path_300K_nm": 10, "drude_lifetime_300K_fs": 22, "electronic_thermal_conductivity_by_wiedemann_franz_300K_W_per_m_K": 58, "plasma_energy_eV": 4.2, "plasma_energy_by_axis_eV": {"a": 4.3, "b": 4.5, "c": 3.7}, "root_mean_square_fermi_speed_1e6_m_per_s": 0.42, "states_of_both_spins_at_fermi_level_per_eV_per_atom": 0.34, "electron_phonon_coupling_lambda": 0.24, "transport_electron_phonon_coupling": 0.25, "phonon_energy_below_which_half_of_the_transport_coupling_lies_meV": 39, "phonon_energy_below_which_half_of_the_resistivity_at_77K_lies_meV": 35}, "ground_state": {"method": "r²SCAN", "program": "dft", "energy_above_hull_meV_per_atom": 4, "magnetic_order": "none"}, "notes_on_the_results": {"notes": ["In μΩ cm, the resistivity is 1207 times the transport coupling, λ_tr, over the square of the plasma energy in eV, times 0.76 for how fully 300 K excites the phonons, and times 0.97 for the rest: the current favours the states that scatter least, and the bands change within kT of the Fermi level. The rise with temperature and the value at 77 K are by Ziman's formula, which at 77 K lay 10 to 80% above the full Boltzmann equation in our tests.", "The wire is a square one along b, the best of three directions at right angles, whose walls scatter every electron diffusely. Wires in other directions may differ: in our two tests on cubic metals, they gave up to 7% more in NiAl, and about twice as much in ReO₃."]}, "run_times": {"this_property": ["r²SCAN single point, 2 runs (11 atoms): 5 s (120 k-points) and 13 s (1,040 k-points) on 4 vCPUs.", "r²SCAN relaxation (11 atoms, 560 k-points, 4 steps): 22 s on 4 vCPUs (Intel Xeon 6975P-C).", "r²SCAN DFPT electron–phonon coupling with its ground state, Boltzmann resistivity and Eliashberg equations (11 atoms, 540 k-points, 20-point q-mesh, 10,240-point fine k- and q-mesh): 31 min on 60 vCPUs (AMD EPYC).", "Together these used 31 vCPU-hours."]}}